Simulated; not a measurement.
{"formula": "C18H22CoN4O16", "space_group": "P-1", "property": "refractive index and optical absorption", "method": {"name": "r²SCAN+rVV10 by independent particles, moved to HSE06's gap, without excitons, local fields, phonons or spin–orbit coupling", "program": "dft", "known_error": "We have no test on magnets, and in our tests on 54 other crystals with direct gaps over 1.2 eV, it missed the refractive index measured below the gap by 3% on average."}, "notes": ["HSE06 can hold up moments and open a false gap in a compound that is really a metal, as many with one d electron or a mixed valence are.", "The onsets share the error of HSE06's gap. In our tests on 44 magnetic insulators of 3d metals, HSE06 missed the measured gap, mostly an edge of absorption, by 0.7 eV on average, and was usually too wide.", "Coordinates of k are in the reciprocal axes of the conventional cell.", "The remaining notes are on the crystal's structure and ground state.", "Without a U, the gap in r²SCAN+rVV10 of a compound with moments on an open d shell can be several times too narrow.", "r²SCAN+rVV10 can choose the wrong magnetic order, or give one to a crystal that really has none."], "caution": "Some of these results are doubtful; see the notes after them.", "structure": {"cell": {"a": 6.278, "b": 8.604, "c": 11.724, "alpha": 89.42, "beta": 98.95, "gamma": 107.29}, "sites": [["N", "2i", 0.1173, 0.4423, 0.703], ["N", "2i", 0.4408, 0.7755, 0.5304], ["H", "2i", 0.1327, 0.9767, 0.6923], ["H", "2i", 0.1222, 0.111, 0.2504], ["H", "2i", 0.0468, 0.3597, 0.0634], ["H", "2i", 0.0674, 0.7737, 0.7388], ["H", "2i", 0.2507, 0.8803, 0.9074], ["H", "2i", 0.2471, 0.3691, 0.5062], ["H", "2i", 0.3138, 0.4648, 0.0271], ["H", "2i", 0.2719, 0.8618, 0.3262], ["H", "2i", 0.291, 0.396, 0.1705], ["H", "2i", 0.3414, 0.3297, 0.8741], ["H", "2i", 0.3995, 0.2231, 0.0301], ["Co", "1a", 0, 0, 0], ["C", "2i", 0.055, 0.8948, 0.7561], ["C", "2i", 0.2252, 0.3676, 0.0788], ["C", "2i", 0.2825, 0.3554, 0.6922], ["C", "2i", 0.331, 0.3295, 0.5837], ["C", "2i", 0.3243, 0.8188, 0.1052], ["C", "2i", 0.3885, 0.3074, 0.7927], ["C", "2i", 0.3972, 0.8004, 0.3203], ["C", "2i", 0.4481, 0.7701, 0.2132], ["C", "2i", 0.4936, 0.2509, 0.581], ["O", "2i", 0.0094, 0.4729, 0.614], ["O", "2i", 0.0971, 0.4793, 0.8004], ["O", "2i", 0.1694, 0.9549, 0.8698], ["O", "2i", 0.1823, 0.8902, 0.119], ["O", "2i", 0.246, 0.2145, 0.0459], ["O", "2i", 0.3094, 0.8554, 0.532], ["O", "2i", 0.367, 0.7829, 0.0085], ["O", "2i", 0.4798, 0.285, 0.3845]], "relaxed_in": "r²SCAN+rVV10", "starting_structure": "a measured one from the Crystallography Open Database"}, "values": {"refractive_index_at_long_wavelengths": 1.66, "electronic_permittivity": 2.76, "refractive_index_at_589_nm": 1.7, "refractive_index_at_589_nm_by_polarisation": {"at 48° from b": 1.44, "at 25° from c": 1.8, "at 44° from a": 1.83}, "birefringence_at_long_wavelengths": 0.346, "birefringence_at_589_nm": 0.385, "abbe_number": null, "onset_of_direct_absorption_at_1_per_μm_eV": 2.59, "onset_above_band_gap_eV": 0.08, "onset_of_direct_absorption_at_10_per_μm_eV": 5.48, "direct_absorption_at_589_nm_per_μm": 0, "efficiency_of_an_ideal_solar_cell_0.5_μm_thick_by_direct_absorption_percent": 5.1}, "ground_state": {"method": "r²SCAN+rVV10", "program": "dft", "energy_above_hull_meV_per_atom": 428, "magnetic_order": "ferromagnetic", "kind_of_order_is_decided_in_this_method": false}, "notes_on_the_results": {"notes": ["Every transition is moved up by 2.00 eV, which makes the least direct gap 2.57 eV, as in HSE06. The band gap in HSE06 is 2.50 eV, and without a phonon or the flip of a spin nothing is absorbed between the two.", "The transition across r²SCAN+rVV10's least direct gap, at the zone-boundary point k = (−0.5, 0.5, 0.5), is forbidden or nearly so: its Kane energy 2|p|²/m is under 0.01 eV. The first transition at that point whose mean Kane energy is 1 eV or more lies 2.95 eV higher.", "Some polarisation reaches 1 per μm at 2.57 eV, but from 2.97 to 3.38 eV none does, and only at 4.99 eV do they all. The first polarisation lies at 51° from b and the last at 37° from b, 79° apart. In between, the strongest absorption falls back to 0.00 per μm, at 3.20 eV.", "Up to 10 eV, the mean ε₂, smoothed by 0.1 eV, has peaks of 0.19 at 4.2 eV, 3.5 at 5.8 eV, 3.2 at 6.7 eV and 1.0 at 8.6 eV.", "The mean index rises by 0.0607 from 656 to 486 nm, for an Abbe number of 11.5, which doesn't count, since the crystal absorbs at or near those wavelengths.", "Sunlight (AM1.5G) offers 6.1 mA/cm² above the band gap of 2.50 eV, of which a film 500 nm thick on a mirror, with no reflection at its front, absorbs 2.5 by direct transitions. With only the radiative loss of a perfect absorber with that gap, a film's efficiency would be 5.1%. That is as uncertain as the absorption near the edge.", "The shift exceeds the gap that it corrects, so the strength of the absorption near the edge is uncertain. Where that absorption is strong, the index is uncertain too, even at long wavelengths. In a magnet one shift for all transitions is crude, and those within an ion's own shell, which colour many such crystals, are missing.", "A weaker band lies below the main absorption, and the onset at 1 per μm may be either's.", "The remaining notes are on the crystal's structure and ground state.", "Its volume ends 9% smaller than in the measured structure from which it began. The calculation leaves out thermal and zero-point expansion.", "The magnetic order is undecided, since the lowest states are too close to rank with confidence."]}, "run_times": {"this_property": ["HSE06 single point with band energies (61 atoms, 18 k-points, bands at 7 k-points, spin-polarised): 2.0 min on 32 vCPUs (Intel Xeon).", "r²SCAN+rVV10 single point with independent-particle optics (61 atoms, 72 k-points, 266 bands, k·p interpolation between the k-points, spin-polarised): 5.8 min on 16 vCPUs (Intel Xeon).", "r²SCAN+rVV10 single point with independent-particle optics (61 atoms, 72 k-points, 1 k-point for the optics, 78 empty bands, spin-polarised): 4.1 min on 16 vCPUs (Intel Xeon).", "Together these used 3.7 vCPU-hours."]}}